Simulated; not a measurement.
{"material": "amorphous Sc₂Ti₂O₇ on AlGaAs₂", "family": "amorphous insulators on silicon, germanium and other cubic channels", "design": {"channel": "AlGaAs2", "host": "Ti", "guest": "Sc", "share": 0.5, "nitrogen": 0}, "what": "one cell of amorphous Sc₂Ti₂O₇", "formula": "Sc20Ti20O70", "method": "Quenched from the melt with the learned potential PET-MAD, which also gave the vibrations, and relaxed with its cell in r²SCAN (our DFT code). The gap with vibrations is from one snapshot, so its difference from the gap at rest is noisy. A gap is at Γ. It passes over one filled level for every 20 anions, and up to as many empty ones that are spread over fewer than ten atoms. The optical permittivity is from r²SCAN in VASP.", "check_against_measurements": {"summary": "This method failed its check, against internal photoemission from one group on 12 channels and photoemission from seven groups on silicon. Between channels, a change in the insulator's conduction edge over the channel's valence edge was 0.68 eV off (root mean square), where 0.5 was allowed and predicting no change gives 0.70. A change of insulator was 0.69 eV off for electrons, against 0.64, and 0.87 for holes, against 0.92. Without silica, both were about twice as far off as predicting no change. Against internal photoemission, the conduction edges of insulators other than silica lay 0.5 eV too low on silicon, on average, and 0.5 eV too high on germanium. Barriers for holes were 0.7 eV too high on average, and Al₂O₃'s and HfO₂'s on silicon 0.9 to 2.3 eV too high. Nine of the alloy channels weren't compared, SiGe among them. The channel's gap, which the barrier for electrons subtracts, is unchecked, as are the density, the permittivity and the bonds.", "properties": {}}, "caveats": ["By our own rule, a cell is partly crystallised if its cations' strongest Bragg peak is over half a perfect crystal's. Glassy ones have 0.15 to 0.4 of it, and some lie between.", "The hybrid's gaps of these glasses can miss those of real films by about 2 eV either way. Silica's is 9.9 eV against a measured 8.9 (Afanas'ev and Stesmans, 2000)."], "quench_ps": 14.1, "partly_crystallised": false, "density_g_cm3": 3.386, "optical_permittivity_zz": 4.167, "gap_ev": {"r2scan": 3.385, "hse06": 4.586, "dielectric_dependent_pbe0": 5.259, "dielectric_dependent_pbe0_with_vibrations": 5.293}, "cations": {"Sc": {"anions_around": 6.3, "median_bond_angstrom": 2.143}, "Ti": {"anions_around": 5.2, "median_bond_angstrom": 1.912}}, "largest_force_left_ev_angstrom": 0.162, "structure_from_learned_potential": {"lattice_angstrom": [[11.557, 0.0, 0.0], [0.0, 11.557, 0.0], [0.0, 0.0, 11.557]], "sites_fractional": [["O", 0.6078, 0.0922, 0.5374], ["Ti", 0.674, 0.6135, 0.9539], ["O", 0.7266, 0.4875, 0.2006], ["O", 0.7056, 0.8948, 0.424], ["O", 0.5055, 0.2358, 0.7284], ["Ti", 0.5443, 0.4552, 0.4149], ["Ti", 0.862, 0.4961, 0.0815], ["Ti", 0.8163, 0.2994, 0.9213], ["Ti", 0.3616, 0.2038, 0.0202], ["O", 0.5412, 0.7473, 0.2402], ["Sc", 0.4759, 0.2293, 0.3112], ["O", 0.2221, 0.4434, 0.8802], ["O", 0.7273, 0.4632, 0.9801], ["O", 0.2096, 0.2211, 0.0685], ["O", 0.841, 0.6381, 0.3665], ["O", 0.3044, 0.3032, 0.3245], ["Sc", 0.3275, 0.326, 0.744], ["O", 0.3457, 0.6228, 0.0048], ["O", 0.3431, 0.8969, 0.2766], ["O", 0.4569, 0.8392, 0.0459], ["Sc", 0.7871, 0.5159, 0.4899], ["Sc", 0.7797, 0.9884, 0.2622], ["Sc", 0.6175, 0.3924, 0.7335], ["O", 0.4232, 0.3551, 0.0246], ["O", 0.6406, 0.5687, 0.8068], ["O", 0.5853, 0.0059, 0.84], ["O", 0.9798, 0.8007, 0.5703], ["Sc", 0.6485, 0.1044, 0.9752], ["O", 0.3394, 0.6496, 0.2368], ["O", 0.7812, 0.8169, 0.2078], ["Ti", 0.5733, 0.9851, 0.4391], ["Sc", 0.8535, 0.8029, 0.4464], ["O", 0.1414, 0.8942, 0.3987], ["O", 0.505, 0.3042, 0.4724], ["O", 0.7378, 0.9922, 0.0763], ["Ti", 0.4584, 0.1831, 0.5701], ["O", 0.8439, 0.1997, 0.3399], ["Sc", 0.6286, 0.6577, 0.6585], ["O", 0.3034, 0.6722, 0.72], ["O", 0.5867, 0.0294, 0.2767], ["Sc", 0.2978, 0.9708, 0.4355], ["O", 0.6319, 0.2643, 0.2146], ["O", 0.7752, 0.3407, 0.7822], ["O", 0.3751, 0.143, 0.1857], ["Ti", 0.2208, 0.2066, 0.2369], ["Sc", 0.2059, 0.7744, 0.2749], ["Sc", 0.9122, 0.0568, 0.0051], ["Sc", 0.0939, 0.445, 0.54], ["O", 0.9193, 0.9362, 0.361], ["O", 0.0036, 0.644, 0.7932], ["O", 0.1097, 0.6312, 0.5982], ["Ti", 0.9816, 0.2766, 0.3686], ["O", 0.4555, 0.8768, 0.4846], ["Sc", 0.4537, 0.9757, 0.1721], ["Ti", 0.0473, 0.9745, 0.2704], ["O", 0.2197, 0.4521, 0.1361], ["O", 0.6651, 0.7835, 0.9471], ["O", 0.7881, 0.6835, 0.5945], ["O", 0.8682, 0.3378, 0.139], ["O", 0.0745, 0.2804, 0.2374], ["O", 0.6071, 0.6068, 0.3976], ["O", 0.6543, 0.2738, 0.9847], ["O", 0.9115, 0.4209, 0.3681], ["Ti", 0.4447, 0.6966, 0.1182], ["Sc", 0.1654, 0.5835, 0.7733], ["O", 0.3261, 0.1839, 0.8624], ["O", 0.4426, 0.462, 0.7163], ["O", 0.472, 0.6792, 0.5795], ["O", 0.9331, 0.5055, 0.5878], ["O", 0.4173, 0.0993, 0.4226], ["Ti", 0.9949, 0.5688, 0.3183], ["O", 0.1675, 0.0852, 0.317], ["Sc", 0.5968, 0.3994, 0.0973], ["Ti", 0.1429, 0.78, 0.5185], ["O", 0.487, 0.4256, 0.2694], ["O", 0.9395, 0.0505, 0.1763], ["Ti", 0.7648, 0.3267, 0.273], ["O", 0.3826, 0.9204, 0.8343], ["O", 0.2342, 0.8823, 0.596], ["O", 0.5611, 0.5895, 0.0665], ["O", 0.0523, 0.2807, 0.5022], ["Ti", 0.3036, 0.4743, 0.0102], ["O", 0.9127, 0.8838, 0.9745], ["O", 0.315, 0.2364, 0.6048], ["Sc", 0.0501, 0.3265, 0.0641], ["O", 0.943, 0.4335, 0.9623], ["Ti", 0.5274, 0.8648, 0.8862], ["O", 0.6969, 0.3909, 0.4043], ["O", 0.1064, 0.8729, 0.1744], ["O", 0.9777, 0.215, 0.9657], ["O", 0.3903, 0.5174, 0.4572], ["O", 0.273, 0.7188, 0.4411], ["Ti", 0.4347, 0.0724, 0.7997], ["Sc", 0.6969, 0.6591, 0.2511], ["Ti", 0.9523, 0.6576, 0.6503], ["Sc", 0.4461, 0.7116, 0.3968], ["O", 0.2279, 0.4576, 0.6538], ["Sc", 0.2925, 0.4782, 0.302], ["O", 0.1327, 0.491, 0.3778], ["O", 0.6405, 0.4879, 0.5929], ["O", 0.0577, 0.7041, 0.3562], ["O", 0.4146, 0.032, 0.6537], ["O", 0.5428, 0.7863, 0.7546], ["Ti", 0.7926, 0.8293, 0.0457], ["Sc", 0.3909, 0.8331, 0.6615], ["O", 0.7971, 0.1352, 0.8996], ["O", 0.8044, 0.656, 0.0498], ["Ti", 0.3673, 0.5592, 0.6208], ["O", 0.4684, 0.0827, 0.0069], ["O", 0.9899, 0.5523, 0.1664]]}, "structure_after_r2scan": {"lattice_angstrom": [[11.506, -0.153, 0.713], [-0.153, 11.416, 0.26], [0.713, 0.26, 11.165]], "sites_fractional": [["O", 0.6021, 0.1005, 0.5241], ["Ti", 0.706, 0.63, 0.9135], ["O", 0.7468, 0.4803, 0.1807], ["O", 0.7104, 0.9028, 0.413], ["O", 0.5197, 0.2128, 0.7253], ["Ti", 0.5349, 0.4527, 0.4247], ["Ti", 0.881, 0.503, 0.0537], ["Ti", 0.8112, 0.344, 0.8664], ["Ti", 0.3844, 0.2143, 0.0326], ["O", 0.5529, 0.7561, 0.2529], ["Sc", 0.4847, 0.23, 0.3183], ["O", 0.1948, 0.4346, 0.9293], ["O", 0.7466, 0.4754, 0.9608], ["O", 0.2299, 0.2362, 0.087], ["O", 0.8466, 0.6201, 0.3336], ["O", 0.2964, 0.3044, 0.3549], ["Sc", 0.2281, 0.2879, 0.7982], ["O", 0.3802, 0.6308, 0.0126], ["O", 0.3561, 0.8951, 0.3006], ["O", 0.4826, 0.8492, 0.0578], ["Sc", 0.77, 0.5021, 0.473], ["Sc", 0.7899, 0.0041, 0.2524], ["Sc", 0.5829, 0.3777, 0.7548], ["O", 0.4397, 0.3711, 0.0186], ["O", 0.6, 0.5573, 0.8269], ["O", 0.6142, 0.0146, 0.8363], ["O", 0.9584, 0.7823, 0.5401], ["Sc", 0.6786, 0.1224, 0.9599], ["O", 0.3524, 0.6539, 0.2594], ["O", 0.7978, 0.8228, 0.1978], ["Ti", 0.5728, 0.9847, 0.4415], ["Sc", 0.8483, 0.7912, 0.4077], ["O", 0.1383, 0.879, 0.418], ["O", 0.4813, 0.3025, 0.4839], ["O", 0.7694, 0.0118, 0.0627], ["Ti", 0.4341, 0.1765, 0.587], ["O", 0.8281, 0.1792, 0.3152], ["Sc", 0.6079, 0.6441, 0.661], ["O", 0.2656, 0.6354, 0.7637], ["O", 0.5911, 0.0407, 0.2746], ["Sc", 0.2878, 0.968, 0.4544], ["O", 0.6393, 0.2647, 0.1792], ["O", 0.7716, 0.3724, 0.7261], ["O", 0.3832, 0.1524, 0.2001], ["Ti", 0.2248, 0.2172, 0.2594], ["Sc", 0.2158, 0.7772, 0.2873], ["Sc", 0.9581, 0.0838, 0.9724], ["Sc", 0.0636, 0.4181, 0.5501], ["O", 0.928, 0.9405, 0.3375], ["O", 0.814, 0.6669, 0.7849], ["O", 0.0553, 0.6557, 0.6819], ["Ti", 0.9576, 0.2557, 0.3718], ["O", 0.4506, 0.8691, 0.504], ["Sc", 0.4669, 0.9823, 0.1779], ["Ti", 0.068, 0.9867, 0.2517], ["O", 0.2497, 0.4624, 0.1575], ["O", 0.6909, 0.7987, 0.945], ["O", 0.7609, 0.6722, 0.5541], ["O", 0.8866, 0.3298, 0.101], ["O", 0.0741, 0.2816, 0.2476], ["O", 0.6097, 0.6004, 0.3937], ["O", 0.6469, 0.2965, 0.9245], ["O", 0.8976, 0.3995, 0.3538], ["Ti", 0.4696, 0.7008, 0.1301], ["Sc", 0.1112, 0.5488, 0.8121], ["O", 0.3369, 0.1748, 0.887], ["O", 0.3973, 0.4286, 0.7514], ["O", 0.4477, 0.6674, 0.6092], ["O", 0.92, 0.514, 0.5621], ["O", 0.4074, 0.0984, 0.4387], ["Ti", 0.0034, 0.5527, 0.2933], ["O", 0.1662, 0.0841, 0.338], ["Sc", 0.6006, 0.4159, 0.0855], ["Ti", 0.133, 0.7754, 0.5566], ["O", 0.4903, 0.4235, 0.2703], ["O", 0.9898, 0.0714, 0.1427], ["Ti", 0.7675, 0.3205, 0.2462], ["O", 0.4037, 0.9122, 0.863], ["O", 0.2276, 0.8756, 0.6244], ["O", 0.5948, 0.6048, 0.0829], ["O", 0.0087, 0.2609, 0.5148], ["Ti", 0.3201, 0.4866, 0.0119], ["O", 0.9469, 0.9086, 0.9475], ["O", 0.2888, 0.2158, 0.6489], ["Sc", 0.0757, 0.3283, 0.0566], ["O", 0.9578, 0.4565, 0.8996], ["Ti", 0.554, 0.8678, 0.8848], ["O", 0.6815, 0.3745, 0.3863], ["O", 0.1581, 0.8916, 0.1682], ["O", 0.0822, 0.2203, 0.9144], ["O", 0.3817, 0.5149, 0.4763], ["O", 0.2469, 0.6975, 0.472], ["Ti", 0.4547, 0.0747, 0.8162], ["Sc", 0.7036, 0.657, 0.2256], ["Ti", 0.9013, 0.6565, 0.6381], ["Sc", 0.442, 0.709, 0.4152], ["O", 0.1731, 0.4389, 0.6828], ["Sc", 0.2972, 0.4816, 0.3244], ["O", 0.1204, 0.4863, 0.3881], ["O", 0.6104, 0.4746, 0.5936], ["O", 0.0597, 0.6933, 0.2945], ["O", 0.4133, 0.0223, 0.6756], ["O", 0.5596, 0.7929, 0.7463], ["Ti", 0.8203, 0.8433, 0.0293], ["Sc", 0.3888, 0.8348, 0.6904], ["O", 0.8412, 0.1843, 0.8889], ["O", 0.8332, 0.6638, 0.0377], ["Ti", 0.339, 0.5368, 0.6575], ["O", 0.4958, 0.096, 0.0109], ["O", 0.0151, 0.5176, 0.1314]]}, "run_times": ["r²SCAN and HSE06 on the channel's crystal in our DFT code (8 atoms): 41 s on 16 vCPUs (AMD EPYC).", "melt, quench and vibrations of the glass with PET-MAD, 6 runs (110 atoms): 2,311 to 3,301 s each on 4 vCPUs (AMD EPYC).", "r²SCAN relaxation of the glass in our DFT code, 6 runs (110 atoms): 186 to 826 s each on 16 vCPUs (AMD EPYC, Intel Xeon).", "levels of the glass in our DFT code, once with HSE06 and twice with dielectric-dependent PBE0, 6 runs (110 atoms): 238 to 871 s each on 16 vCPUs (AMD EPYC, Intel Xeon).", "melt and quench of the insulator on the channel with PET-MAD, 10 runs (232 atoms): 546 to 1,466 s each on 16 vCPUs (AMD EPYC, Intel Xeon).", "r²SCAN relaxation of the stack in our DFT code, 10 runs (232 atoms): 196 to 830 s each on 16 vCPUs (AMD EPYC, Intel Xeon)."]}